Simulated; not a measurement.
{"formula": "Ca2MgCr2O8·2H2O", "space_group": "P-1", "property": "magnetic ground state among collinear orders", "method": {"name": "r²SCAN+U (U = 1 eV on Cr)", "program": "dft", "known_error": "On oxides and halides with a U in our tests, it told rightly whether a magnet has a net moment or is an antiferromagnet in 158 of 184, missed measured ordered moments by 0.3 μB on average, and gave an order to 10 of 11 that really have none. Its competing phases and elements may have used any of our builds. Put on one zero, their energies agreed within 0.13 meV per atom in nine of ten, but about one magnetic run in fifty ended in another state."}, "notes": ["The moments are spins alone, and a site's is that within a sphere whose radius is about 0.4 of its atom's shortest bond."], "caution": "Some of these results are doubtful; see the notes after them.", "values": {"magnetic_order": "ferromagnetic", "kind_of_order_is_decided_in_this_method": false, "net_moment_μB_per_formula_unit": 2.0, "magnetisation_T": 0.12, "site_moments_μB": {"Cr": 0.77}, "list_of_orders": [{"order": "spins opposed in all of the Cr–Cr pairs at 4.01 Å, none at 4.22 Å and none at 4.88 Å", "energy_meV_per_magnetic_atom": -0.1}, {"order": "parallel spins", "energy_meV_per_magnetic_atom": 0}, {"order": "spins opposed in all of the Cr–Cr pairs at 4.01 Å, none at 4.22 Å and all at 4.88 Å", "energy_meV_per_magnetic_atom": 0.0}, {"order": "spins opposed in none of the Cr–Cr pairs at 4.01 Å, all at 4.22 Å and none at 4.88 Å", "energy_meV_per_magnetic_atom": 0.1}]}, "structure": {"cell": {"a": 5.551, "b": 5.867, "c": 6.96, "alpha": 107.97, "beta": 96.84, "gamma": 109.28}, "sites": [["Ca", "2i", 0.3444, 0.6989, 0.2272], ["Mg", "1a", 0, 0, 0], ["Cr", "2i", 0.3323, 0.6635, 0.7537], ["O", "2i", 0.0747, 0.6619, 0.8717], ["O", "2i", 0.0773, 0.9548, 0.2752], ["O", "2i", 0.2879, 0.3518, 0.6162], ["O", "2i", 0.355, 0.8446, 0.6091], ["O", "2i", 0.3983, 0.2446, 0.0489], ["H", "2i", 0.0752, 0.1578, 0.6884], ["H", "2i", 0.1625, 0.1191, 0.4006]], "relaxed_in": "r²SCAN+U (U = 1 eV on Cr)", "starting_structure": "a calculated one from the Open Quantum Materials Database"}, "ground_state": {"method": "r²SCAN+U", "program": "dft", "energy_above_hull_meV_per_atom": 47}, "notes_on_the_results": {"notes": ["By their coarse meshes of k-points, the list's energies can be several meV off.", "The lowest orders that were compared lie within 1 meV per magnetic atom of each other, so in this method the crystal would order only below about 10 K, if at all, unless other pairs of spins couple more strongly.", "The magnetic order is undecided, since the lowest states are too close to rank with confidence. One of them has opposed spins and no net moment, and the values are for another.", "No state is clearly lower than this one, of those found from 17 collinear starts. The list's distances and energies, per Cr, are from rougher runs with fewer k-points, on the structure relaxed from parallel spins. With the full k-points, and relaxed only where that promised a gain, the best other state lies 0.1 meV per Cr lower. That is so slight that parallel spins are shown by convention. The gap depends on the order: in r²SCAN+U and on the same k-points, another state, with opposed spins and no net moment, has a gap that is 0.13 eV wider. In the rougher runs, an opposed order at +0.5 meV per Cr has a gap in r²SCAN+U that is 0.19 eV wider than parallel spins'. The list leaves out further states, from +0.2 up.", "The electrons with a U may settle in several states, and this is the lowest that a search found in this cell.", "In our tests on oxides of tetravalent or pentavalent Cr, so narrow a gap in r²SCAN with a U was typically a quarter of HSE06's. So it may be several times too narrow, though the only one that we could set against measurement was too wide."]}}